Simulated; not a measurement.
{"formula": "Ti5PdPt4", "space_group": "P4/mmm", "property": "Bader charges", "method": {"name": "r²SCAN, with Bader's analysis of the density", "program": "our DFT code", "known_error": "In our tests on over 100 crystals, our DFT code's and VASP's mean charges of an element differed by 0.01 e in the median, and by about 0.3 e at most, in perchlorates, where our DFT code's match a calculation with all the electrons."}, "notes": ["Sites are numbered by element in the order of the structure's list, and are given only where an element's atoms differ by 0.05 e or more.", "A Bader charge is not an oxidation state: in a salt it's usually smaller, and in an alloy it also counts how the atoms share the space.", "Our own script averages the atoms' charges, and gives any maximum of the density on a bond between two like atoms of a non-metal or metalloid to those atoms.", "Electrons between the atoms, as in an electride, count as an atom's unless the density has a maximum there.", "The values leave out spin–orbit coupling.", "The remaining notes are on the crystal's structure and ground state.", "r²SCAN can give a metal moments that are too large, or that the real one lacks, and can choose the wrong order."], "caution": "The crystal's structure or ground state is in some doubt; see the notes after the results.", "values": {"mean_charges_e": {"Ti": 1.38, "Pd": -1.23, "Pt": -1.42}, "charges_of_unlike_sites_e": {"Ti1": 1.41, "Ti2": 1.41, "Ti3": 1.34}, "mean_basin_volumes_Å3": {"Ti": 10.0, "Pd": 19.9, "Pt": 21.0}}, "structure": {"cell": {"a": 2.819, "c": 19.363}, "sites": [["Ti", "1a", 0, 0, 0], ["Ti", "2g", 0, 0, 0.2001], ["Ti", "2g", 0, 0, 0.3994], ["Pd", "1d", 0.5, 0.5, 0.5], ["Pt", "2h", 0.5, 0.5, 0.0998], ["Pt", "2h", 0.5, 0.5, 0.3004]], "relaxed_in": "r²SCAN", "starting_structure": "a calculated one from the Alexandria database"}, "ground_state": {"method": "r²SCAN", "program": "our DFT code", "energy_above_hull_meV_per_atom": 22, "magnetic_order": "antiferromagnetic", "kind_of_order_is_decided_in_this_method": false}, "notes_on_the_results": {"notes": ["The remaining notes are on the crystal's structure and ground state.", "The magnetic order is undecided, since the lowest states are too close to rank with confidence."]}, "run_times": {"this_property": ["Our DFT code, r²SCAN single point with Bader charges (20 atoms, 512 k-points, spin-polarised): 56 s on 16 vCPUs (AMD EPYC)."]}}